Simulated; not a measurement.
{"formula": "Hf6NiIr5", "space_group": "Immm", "property": "relaxed structure and formation energy", "method": {"name": "r²SCAN", "program": "dft", "known_error": "On alloys and other crystals with few anions or none in our tests, it missed measured formation enthalpies by 0.05 eV per atom and volumes by 1.5% on average. Its competing phases and elements may have used any of our builds. Put on one zero, their energies agreed within 0.13 meV per atom in nine of ten, but about one magnetic run in fifty ended in another state."}, "notes": ["A learned potential took the relaxation's first steps, and DFT finished it. No distortion of lower symmetry was looked for, except any that an order of spins or orbitals brings, so the crystal may be unstable against one.", "The values with spin–orbit coupling rest on a further run, with no atom moved. All the others leave it out.", "The hull is built from a list of measured and predicted phases of these elements, in the same method. Most of those were relaxed by a learned potential and then loosely by DFT, which in a few left the potential's cell as it was.", "In our tests the cohesive energies of 22 transition metals missed by 0.4 eV per atom on average, and a compound carries its elements' errors in proportion.", "The states at the Fermi level are averaged over about 0.1 eV.", "A label such as Hf1 counts that element's sites, in the structure's order.", "The formation energy is relative to hcp Hf, ferromagnetic fcc Ni and fcc Ir.", "Our list of phases has no other structure of this formula, so none was compared."], "structure": {"cell": {"a": 4.514, "b": 6.683, "c": 13.652}, "sites": [["Hf", "4g", 0, 0.2393, 0], ["Hf", "8l", 0, 0.257, 0.3359], ["Ni", "2b", 0, 0.5, 0.5], ["Ir", "2c", 0.5, 0.5, 0], ["Ir", "4i", 0, 0, 0.1787], ["Ir", "4j", 0.5, 0, 0.3408]], "relaxed_in": "r²SCAN", "before_relaxation": {"source": "a calculated one from the Alexandria database", "space_group": "Immm", "cell": {"a": 4.578, "b": 6.629, "c": 13.769}, "sites": [["Hf", "4g", 0, 0.2408, 0], ["Hf", "8l", 0, 0.2555, 0.3359], ["Ni", "2b", 0, 0.5, 0.5], ["Ir", "2c", 0.5, 0.5, 0], ["Ir", "4i", 0, 0, 0.1757], ["Ir", "4j", 0.5, 0, 0.3383]]}}, "values": {"formation_energy_eV_per_atom": -0.88, "energy_above_hull_meV_per_atom": 81, "cohesive_energy_eV_per_atom": 7.42, "band_gap_eV": 0.0, "states_at_fermi_level_per_eV_per_atom": 0.57, "unenhanced_sommerfeld_coefficient_mJ_per_K2_per_mol_of_atoms": 1.34, "density_g_per_cm3": 16.86, "volume_Å3_per_atom": 17.16, "magnetic_order": "none", "formation_energy_with_spin_orbit_eV_per_atom": -0.885, "band_gap_with_spin_orbit_eV": 0.0, "states_at_fermi_level_with_spin_orbit_per_eV_per_atom": 0.56, "dimensions_of_bonding": 3, "is_polar": false, "nearest_neighbours_Å": {"Hf–Ir": 2.75, "Hf–Ni": 2.77}, "neighbours": {"Hf1": "2 Ni at 2.77 Å, 6 Ir (2 at 2.79, 2 at 2.85 and 2 at 2.92 Å) and 6 Hf (4 at 3.18, 1 at 3.20 and 1 at 3.48 Å)", "Hf2": "7 Ir at 2.75 to 2.91 Å, 1 Ni at 2.77 Å and 6 Hf at 3.18 to 3.44 Å", "Ni": "8 Hf at 2.77 Å [cube]", "Ir1": "8 Hf (4 at 2.82 and 4 at 2.85 Å) and 4 Ir at 3.13 Å", "Ir2": "8 Hf (2 at 2.75, 4 at 2.79 and 2 at 2.92 Å) and 2 Ir at 3.16 Å", "Ir3": "8 Hf (2 at 2.79, 4 at 2.84 and 2 at 2.91 Å) and 4 Ir (2 at 3.13 and 2 at 3.16 Å)"}, "shortest_distances_of_other_pairs_Å": {"Ni–Ir": 3.32}, "lowest_mixture_of_other_formulas": [{"formula": "HfIr", "space_group": "Cmcm", "share_of_atoms": 0.667, "formation_energy_eV_per_atom": -1.053, "structure_is_by_analogy": true}, {"formula": "Hf2NiIr", "space_group": "P2_1/m", "share_of_atoms": 0.333, "formation_energy_eV_per_atom": -0.779, "structure_is_by_analogy": true}], "energy_above_that_mixture_meV_per_atom": 81}, "notes_on_the_results": {"notes": ["No lower state came from starting with parallel or opposed spins."]}, "run_times": {"relaxation_and_ground_state": ["The learned potential PET-OMat, first guess at the structure, which DFT may not use (12 atoms): 7 s on 4 vCPUs (AMD EPYC).", "r²SCAN single point, 11 runs (12 atoms): from 15 s (160 k-points, light settings) to 61 s (160 k-points, spin-polarised, light settings) on 4 vCPUs (Intel Xeon), summing to 7.2 min.", "r²SCAN relaxation (12 atoms, 192 k-points, 7 steps): 31 s on 16 vCPUs (Intel Xeon).", "r²SCAN single point with band energies (12 atoms, 192 k-points, bands at 171 k-points): 26 s on 16 vCPUs (Intel Xeon).", "r²SCAN single point with density of states (12 atoms, 135 k-points, 1,080-point k-mesh for the density of states): 20 s on 16 vCPUs (Intel Xeon).", "r²SCAN+SOC single point with density of states (12 atoms, 135 k-points, 1,080-point k-mesh for the density of states): 92 s on 16 vCPUs (Intel Xeon).", "Together these used 74 vCPU-minutes."]}}